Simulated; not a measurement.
{"material": "amorphous Sn₇₉Al₇In₇Zn₇ oxide", "nominal_atomic_percent": {"Al": 2.45, "In": 2.45, "O": 65.03, "Sn": 27.62, "Zn": 2.45}, "how_its_cells_were_made": "The learned potential PET-MAD-S 1.6 cooled 6 melts of about 100 atoms (starting temperature 3200 to 3600 K) at 70 to 79 K/ps, with its pressure corrected to DFT's, to 45% of their starting temperature, and then to 300 K in a few ps. VASP, in r²SCAN+rVV10 without spin, then relaxed each glass's atoms and volume at 0 K. Springs kept the hot anions from pairing. So fast a quench leaves more disorder than a real glass has, and the composition may really crystallise or unmix.", "cell": "Number 6 of 6. One cell's values scatter about the glass's.", "atoms_in_the_cell": {"Al": 3, "In": 3, "O": 65, "Sn": 27, "Zn": 2}, "structure": {"method": "A learned potential's quench, last relaxed in r²SCAN+rVV10 by our DFT code.", "cubic_cell_side_angstrom": 10.823, "positions_angstrom": {"Al": [[10.46, 9.82, 1.24], [6.59, 9.2, 6.17], [6.93, 5.2, 0.01]], "In": [[6.02, 1.8, 3.38], [4.28, 3.94, 0.93], [4.58, 5.07, 8.57]], "O": [[4.84, 1.92, 0.8], [4.97, 0.3, 9.74], [7.76, 10.24, 5.34], [4.03, 6.36, 7.03], [3.32, 3.78, 7.06], [5.33, 5.72, 0.68], [1.9, 1.59, 1.71], [7.36, 9.57, 7.99], [0.98, 4.99, 7.88], [0.73, 3.39, 9.85], [4.92, 8.15, 8.83], [0.62, 7.11, 9.2], [5.51, 3.11, 8.56], [4.94, 3.51, 2.93], [7.45, 1.46, 8.28], [9.11, 8.08, 3.77], [3.48, 0.98, 7.55], [6.61, 8.42, 2.56], [8.73, 3.12, 6.47], [9.81, 1.59, 9.45], [6.8, 7.47, 6.74], [2.15, 10.71, 5.27], [3.1, 9.37, 10.3], [5.03, 10.05, 6.62], [6.91, 5.87, 4.11], [3.75, 7.68, 1.88], [0.84, 2.19, 7.29], [9.25, 4.69, 8.79], [6.48, 5.78, 9.19], [10.66, 9.02, 5.71], [5.61, 2.04, 5.54], [3.83, 5.47, 4.71], [0.63, 10.54, 10.77], [10.48, 3.16, 1.94], [6.95, 3.46, 0.18], [0.32, 9.73, 2.95], [3.16, 6.47, 9.92], [9.42, 6.0, 6.09], [2.85, 8.37, 4.23], [6.51, 8.22, 10.74], [8.86, 7.33, 9.16], [10.3, 1.0, 4.15], [7.53, 0.6, 2.54], [7.84, 3.0, 3.8], [10.29, 9.63, 8.51], [5.12, 10.07, 1.4], [2.78, 10.13, 2.31], [1.37, 4.39, 4.57], [4.88, 0.1, 3.95], [0.86, 6.75, 3.21], [5.49, 8.25, 4.86], [2.35, 1.3, 10.01], [0.25, 5.63, 0.63], [2.43, 4.44, 1.98], [2.89, 1.98, 4.32], [6.56, 4.66, 6.25], [8.16, 6.06, 0.98], [8.96, 8.93, 1.01], [9.91, 0.75, 1.36], [9.43, 5.37, 3.48], [2.3, 9.21, 7.81], [7.58, 0.31, 10.55], [0.67, 8.29, 0.76], [1.2, 6.96, 6.18], [3.23, 3.95, 9.81]], "Sn": [[8.3, 4.62, 5.05], [3.54, 0.34, 0.58], [9.12, 1.93, 2.74], [7.12, 9.79, 1.14], [1.12, 9.05, 9.54], [3.17, 3.86, 3.76], [4.53, 7.61, 0.01], [10.16, 3.1, 8.14], [1.8, 8.85, 5.9], [0.44, 4.92, 2.53], [6.27, 1.85, 10.03], [6.73, 2.79, 6.99], [5.5, 6.35, 5.58], [10.07, 6.29, 7.93], [7.91, 6.9, 2.75], [2.47, 2.5, 8.4], [0.48, 1.74, 0.19], [4.68, 9.06, 3.21], [1.53, 5.31, 9.96], [8.73, 10.77, 8.87], [1.84, 8.23, 2.41], [4.13, 9.95, 8.41], [2.33, 5.34, 6.25], [9.46, 9.93, 4.48], [6.95, 7.72, 8.76], [4.01, 0.78, 5.64], [1.54, 0.62, 3.45]], "Zn": [[9.73, 7.09, 0.15], [10.47, 7.01, 4.76]]}}, "density": {"method": "The volume that VASP's r²SCAN+rVV10 gave after the learned potential's quench.", "known_error": "It was 4% from the measured density (root mean square) in 45 oxide glasses and dense films.", "g_per_cm3": 6.29}, "thermal_conductivity": {"method": "Calculated by the harmonic theory of Allen and Feldman, in r²SCAN+rVV10 without spin, by our plane-wave PAW DFT code. That relaxed the cell's atoms again at its volume, to 0.003 eV/Å, and found its force constants by perturbation theory, at 500 eV and Γ. They were interpolated to 4×4×4 wavevectors, with the long-ranged forces of the Born charges. A mode's diffusivity sums its couplings to the others by the heat flux, and we gave that sum's delta function a Gaussian's standard deviation of 1.1 meV, which is four spacings of the lower half of the modes. The modes have Bose–Einstein statistics, and the structure is frozen at every temperature. Anharmonicity, the long free paths of sound waves, any electrons' heat and a film's interfaces are left out.", "known_error": "It usually reads low, and it failed its check on films. For about 55 bulk oxide glasses at room temperature, it gave a median 0.8 of the measured value, and 0.65 to 1.1 for eight in ten. About a quarter of those were measured as diffusivities, which we multiplied by our own heat capacities. For 19 oxide and nitride films the median was 0.8 too, but that range was 0.5 to 1.6, and it predicted the changes between one laboratory's films no better than assuming none. In–Zn and In–Ga–Zn oxides read 0.45 to 0.75, and no oxide of Hf or Zr could be checked. Other temperatures are nearly unchecked, and the cold values can be much lower still, as Si₃N₄'s was at 100 K.", "at_300_k_w_per_m_k": 0.809, "along_x_y_and_z_at_300_k_w_per_m_k": [0.808, 0.827, 0.79], "by_temperature_w_per_m_k": {"100 K": 0.427, "150 K": 0.577, "200 K": 0.682, "250 K": 0.756, "300 K": 0.809, "400 K": 0.874, "500 K": 0.91, "600 K": 0.932}}, "dielectric_response": {"method": "Perturbation theory in r²SCAN+rVV10 by our DFT code, on a shifted 2×2×2 mesh, with the ions' part from the harmonic modes at Γ. One soft mode can dominate that part in a cell.", "known_error": "These weren't themselves checked against measurements. In 356 oxide cells both constants were a median 2% above those of a method in VASP, whose static constant erred by about 25% against measured oxides. That one was 1.6 to 1.8 times too high for five of nine films with much La or Zr, and only 0.4 to 0.6 of the four highest measured constants, those of Nb₂O₅, SrTa₂O₆, LaLuO₃ and a bismuth borate.", "electronic_dielectric_constant": 4.18, "static_dielectric_constant": 13.1, "mean_born_charges_e": {"Al": 2.89, "In": 3.34, "O": -2.05, "Sn": 4.08, "Zn": 2.3}}, "run_times": ["r²SCAN+rVV10 relaxation, perturbation theory with a field and Allen–Feldman sums in our DFT code (100 atoms): 681 s on 16 vCPUs (AMD EPYC)."]}